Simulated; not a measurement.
{"formula": "Mn2RhSe4", "space_group": "C2/m", "property": "band gap", "method": {"name": "HSE06, without phonons or spin–orbit coupling", "program": "dft", "known_error": "In our tests HSE06 left no gap in two magnets that are measured to have one of about 1 eV or more."}, "notes": ["The calculation keeps the crystal's symmetry, so it could miss a gap that needs orbitals or charges to order, or atoms to pair.", "The remaining notes are on the crystal's structure and ground state.", "Without a U, r²SCAN can turn an insulating sulfide or selenide with moments into a metal, as r²SCAN did GaV₄S₈ in our tests, though most such metals had no gap in HSE06 either.", "r²SCAN can give a metal moments that are too large, or that the real one lacks, and can choose the wrong order."], "values": {"band_gap_eV": 0.0}, "structure": {"cell": {"a": 12.605, "b": 3.763, "c": 6.393, "beta": 116.24}, "sites": [["Mn", "4i", 0.2658, 0, 0.3005], ["Rh", "2a", 0, 0, 0], ["Se", "4i", 0.1092, 0, 0.4381], ["Se", "4i", 0.367, 0, 0.0178]], "relaxed_in": "r²SCAN", "starting_structure": "a calculated one from the Alexandria database"}, "ground_state": {"method": "r²SCAN", "program": "dft", "energy_above_hull_meV_per_atom": 76, "band_gap_eV": 0.0, "magnetic_order": "antiferromagnetic"}, "notes_on_the_results": {"notes": ["The valence and conduction bands overlap, by at least 0.16 eV."]}, "run_times": {"this_property": ["HSE06 single point with band energies (14 atoms, 81 k-points, bands at 13 k-points, spin-polarised): 16 min on 16 vCPUs (AMD EPYC).", "HSE06 single point with band energies (14 atoms, 81 k-points, bands at 13 k-points, spin-polarised): 10 min on 32 vCPUs (Intel Xeon).", "PBEsol+U single point, 2 runs (14 atoms, 15 k-points, spin-polarised): 6 to 11 s each on 4 vCPUs.", "PBEsol+U search for the lowest filling of the orbitals (14 atoms, 15 k-points, spin-polarised, light settings): 35 s on 4 vCPUs (AMD EPYC 7R43).", "Together these used 9.8 vCPU-hours."]}}